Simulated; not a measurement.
{"formula": "BaLa4Cu4FeO13", "space_group": "P4/m", "property": "surface energy and work function", "of": {"face": "(1 1 0)", "termination": "half a plane of BaFeO, with O at 0.78 Å beneath it as cut"}, "method": {"name": "r²SCAN on a slab", "program": "dft", "known_error": "In our r²SCAN tests on four faces of Fe and Ni, work functions were 0.25 to 1.0 eV too low, and Fe's mean surface energy matched measurement; other magnets' are untested."}, "notes": ["The slab was started in the crystal's magnetic order, and no other was tried at the face.", "The surface stress is rough: in our test on one face of a metal, it went from 0.8 to 1.9 N/m with the mesh and the thickness.", "The moments are sizes, for each element's outermost atoms, however deep those lie. Each is within a sphere whose radius is about 0.4 of its atom's shortest bond, so a change in that bond at the face changes the value by that alone.", "The cut leaves half of one plane on each side, and a face that ends in a whole plane can have very different values.", "The cut breaks 16.8 La–O (2.70 to 2.90 Å), 12.6 Ba–O (2.95 to 3.04 Å), 6.3 Fe–O (1.96 to 1.97 Å) and 4.2 Cu–O (2.30 Å) bonds per nm², for the two new faces together.", "The slab's atoms weren't shaken in DFT, so any distortion that orders the orbitals at the face may have been missed. In our tests with a U on six faces whose ions have a choice of orbitals, shaking lowered two surface energies, by 12 and 23%.", "The slab is bare and stoichiometric. A learned potential (PET-OMat) chose its cut and starting positions, from which r²SCAN relaxed it, with its middle held. A reconstruction may have been missed, and no other thickness was tried.", "The remaining notes are on the crystal's structure and ground state.", "Without a U, r²SCAN can turn an insulating oxide or halide with moments into a metal.", "r²SCAN can give a metal moments that are too large, or that the real one lacks, and can choose the wrong order."], "caution": "Some of these results are doubtful; see the notes after them.", "structure": {"cell": {"a": 8.592, "c": 3.913}, "sites": [["Ba", "1a", 0, 0, 0], ["La", "4j", 0.2119, 0.3745, 0], ["Cu", "4k", 0.0888, 0.669, 0.5], ["Fe", "1d", 0.5, 0.5, 0.5], ["O", "1c", 0.5, 0.5, 0], ["O", "4j", 0.0883, 0.6578, 0], ["O", "4k", 0.1062, 0.234, 0.5], ["O", "4k", 0.2783, 0.558, 0.5]], "relaxed_in": "r²SCAN", "starting_structure": "a calculated one from the Open Quantum Materials Database", "slab": {"atoms": 92, "thickness_A": 12.2, "surface_cell": {"a": 7.83, "b": 12.15, "gamma": 90.0}}}, "values": {"surface_energy_J_per_m2": 1.15, "work_function_eV": 4.11, "tensile_surface_stress_averaged_over_directions_N_per_m": 0.8, "outer_atoms_move_out_from_slab_middle_A": {"Ba": -0.33, "Fe": -0.22, "O": 0.69}, "moment_within_spheres_of_topmost_atoms_μB": {"Fe": 2.22}, "their_moment_within_spheres_in_the_crystal_μB": {"Fe": 3.66}}, "ground_state": {"method": "r²SCAN", "program": "dft", "energy_above_hull_meV_per_atom": 0, "magnetic_order": "antiferromagnetic"}, "notes_on_the_results": {"notes": ["Relaxing moves O atoms by up to 1.4 Å, so the values are of a face that has rearranged, and may no longer end as it was cut.", "In r²SCAN+U (U = 2.5 eV on Fe) the crystal is a metal. Here it's relaxed and cut without the U, which our slabs keep only for closed shells, or for magnets with a clear gap. The slab's d or f electrons may still have settled in other orbitals than the crystal's, which isn't checked directly.", "Another cut of this face gives 1.2 J/m², as the mean of its two sides.", "The remaining notes are on the crystal's structure and ground state.", "The ground state's Fermi level lies about 0.3 eV below a gap of about 0.5 eV, with 2 holes between them for every 46 atoms."]}, "run_times": {"this_property": ["The learned potential PET-OMat, first guess at the structure, which DFT may not use (46 atoms): 14 s on 4 vCPUs (AMD EPYC).", "The learned potential PET-OMat, screening and relaxations of candidate slabs, 4 runs: from 2.6 min (at most 96 atoms, 1 face) to 4.2 min (at most 143 atoms, 4 faces) on 16 vCPUs (AMD EPYC), summing to 13 min.", "r²SCAN relaxation in a fixed cell (138 atoms, 10 k-points, spin-polarised, cell with vacuum, 12 steps): 11 min on 32 vCPUs (AMD EPYC).", "r²SCAN relaxation in a fixed cell, 3 runs (92 atoms, spin-polarised, cell with vacuum): from 7.5 min (20 k-points, 6 steps) to 10 min (15 k-points, 8 steps) on 16 vCPUs (AMD EPYC), summing to 28 min.", "r²SCAN single point (138 atoms, 21 k-points, spin-polarised, cell with vacuum): 8.3 min on 32 vCPUs (AMD EPYC).", "r²SCAN single point, 6 runs (spin-polarised): from 3.1 min (46 atoms, 336 k-points) to 14 min (92 atoms, 35 k-points, cell with vacuum) on 16 vCPUs (AMD EPYC), summing to 43 min.", "Together these used 33 vCPU-hours.", "These runs were for 4 cuts of its faces together."]}}